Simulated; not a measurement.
{"title": "Selective deposition: binding and first reactions of SiMe₃(NEt₂) [(diethylamino)trimethylsilane] on bare Cu(111)", "notation": "A star marks what is bound to the surface. Me is methyl and NEt₂ is diethylamido.", "series": [{"series": "Selective deposition: SiMe₃(NEt₂) [(diethylamino)trimethylsilane] on each surface", "what_changes": "the surface"}, {"series": "Selective deposition: each inhibitor on bare Cu(111)", "what_changes": "the inhibitor"}], "method": {"slab": "The slab was cut from the bulk crystal, with 4 atomic layers. The lowest 2 are held at the bulk's places. For this record DFT relaxed all but the 32 held atoms of the slab's 64 (Cu₆₄), in a periodic cell of 10.07 by 10.07 Å at 120° (0.88 nm²) that is 27.5 Å high.", "dft": "Plane-wave PAW DFT, with a cutoff of 510 eV (around which the plane waves fade out), a 4×4 mesh of k-points shifted from Γ by 0.5 and 0.5 of a step, Gaussian smearing of 0.2 eV and a dipole correction. Each gas is one molecule in a box, at the same cutoff. Structures were converged on r²SCAN+rVV10's own forces, to 0.03 eV/Å unless a doubt says otherwise, by our optimiser, in which a learned potential only chooses the next point. Each energy is then a single point with a search for lower electronic states, magnetic ones included. The values in optB88-vdW, rev-vdW-DF2 and RPBE are such single points on r²SCAN+rVV10's structures, and not those methods' own minima or saddles. RPBE has no dispersion term, so can put a state that dispersion binds, as it does a large adsorbed molecule, far too high.", "search_for_poses": "Poses of the whole molecule were proposed by the learned potential PET-MAD-S 1.6.0 and another learned potential, from 240 starts and by brief heating. DFT relaxed 6 of the lowest. The bound state is the lowest that stayed whole, of those and of the reactions' own starts, and a lower one may exist.", "search_for_reactions": "The sorts of reaction were chosen by rule, from the molecule's groups and the face's sites. Each was searched with the potential PET-MAD (PET-MAD-S 1.6, learned from r²SCAN without spin), with D3(BJ) added, from many docked starts at a few sites of each kind and from the lowest poses, by climbing from half-made bonds and by driving them. DFT followed the likeliest paths of the likeliest sorts, going by their tops and by how firmly their products are held. A product is its own path's, and a lower one may lie at another site. A saddle has a negative curvature in DFT, and was followed down on both sides. No barrier was searched for between the gas, the bound state and a path's own start. A lower path, or another reaction altogether, may exist.", "warnings": "The optimiser's points go through the program's interface for dynamics, which can warn of a trajectory's energy whenever the search jumps to an unrelated structure. A real change of electronic state at a given structure shows against its single point, and is then listed as a doubt.", "states": "All of these are r²SCAN+rVV10's, unless a key names another method. An atom's number is its place in the cell, and a bonded neighbour is any atom within about 1.3 times the sum of the covalent radii, which at a saddle can be a mere contact. Energies count from the surface before the step, with any arriving gas far away. An imaginary wavenumber is from DFT's curvature along a direction that the optimiser's model gave, so its size is a lower limit. Where a molecule has no bound empty level, its LUMO is a state of its box. A d band's centre is taken from 10 eV below the Fermi level to 5 eV above. The dipole is the whole cell's, and is positive where its positive end is on top. Lists of vibrations hold the other atoms still, and so can give a smaller imaginary one. Positions are those of the molecule and the atoms that hold it, with the vacuum along +z."}, "known_errors": ["This method's transition states missed our check against measurements: r²SCAN+rVV10 put 18 of 19, mostly of small molecules on silicon and metals, lower against the gas than experiments do, and was off by 0.38 eV on average (76% of their mean size, or 3.7 decades in a rate at 250 °C), and rev-vdW-DF2 by 0.30 eV (59%). A second check judged r²SCAN+rVV10's mean errors by pass marks that we fixed beforehand. Its measurements are mostly of small molecules, and its desorptions mostly of weakly bound ones, near 200 K. The 55 free-energy barriers to desorption from metals were 22% off, mostly too high, which passes, but is no better than guessing one value for all (rev-vdW-DF2 was 30% off, mostly too low, and misses). Without Au and Ag r²SCAN+rVV10's error is 32%, which would miss. The 31 on bare oxides and graphite were 18% off, which passes (rev-vdW-DF2 was 29% off, and misses). The 20 prefactors of desorption were 1.5 decades off, mostly too high, which only just passes, but is no better than guessing one value for all. The 16 free-energy barriers to a first reaction on metals were 26% off, mostly too low, which misses (rev-vdW-DF2 was 26% off, mostly too low, and misses). The 14 free-energy barriers to a layer's decomposition on metals were 51% off, mostly too high, which misses, and is no better than guessing one value for all (rev-vdW-DF2 was 50% off, and misses). The worst was four times too high, in a perfect layer that left its fragments no free site, and 3 more layers gave no value. The 10 chances that a precursor reacts at a collision were 4.2 decades off, too high in 8, which misses, and is no better than guessing one value for all (rev-vdW-DF2 was 4.0 decades off, too high in 8, and misses). About half of those references are our estimates from the dose that saturates a face, whereas the calculation is for its best site. The 12 chances that H₂ or CH₄ reacts at a collision with a metal were 1.6 decades off, too high in 12, which passes (rev-vdW-DF2 was 1.0 decades off, too high in 10, and passes). The 43 full layers' densities were 27% off, which misses. On metals the outcome was right for 42 of 43 molecules that react on heating, and 18 of 27 that leave whole, which misses. Another 5 of its slowest cases hadn't ended. No rate was checked for a precursor of Mo, Ru or Hf, on a native oxide, or for any precursor on a layer.", "In r²SCAN+rVV10, 39 bound states moved by 0.02 eV on average (1% of the binding), and by 0.2 eV at most. The tops of 34 fastest reactions moved by 0.11 eV (11% of the barrier): four were lower by 0.1 to 0.5 eV, and three were higher, the worst by 0.8 and 1.2 eV. Once a slower reaction's top fell by 0.5 eV, which made it the fastest. Both searches share their potentials and their rules for sites, so they can miss the same path.", "Outside the rates, energies are electronic ones, extrapolated to no smearing, with no zero-point, thermal or entropy terms and no spin–orbit coupling. They hold for this slab and coverage, and the slab's size wasn't varied for this case.", "The face is one ideal slab, without steps, defects or impurities other than any that its description names, and it carries one such molecule in each cell.", "These are calculated steps on ideal slabs, and no forecast of whether or where a film grows, even where the methods agree. A rule that we built on such steps called 22 of 50 published cases of selective deposition rightly (44%), where always saying “no selectivity” gets 25."], "binding": {"value": {"quantity": "adsorption energy, which is negative where it binds. With its sign turned it's the barrier to desorption, if none lies in the way of adsorption", "eV": {"r²SCAN+rVV10": -0.9, "optB88-vdW": -0.87, "rev-vdW-DF2": -0.67, "RPBE": 0.76}, "agreement": "The slab's 3 methods with dispersion agree on the sign, and span 0.23 eV, or 26% of r²SCAN+rVV10's value. RPBE, without dispersion, has the opposite sign to r²SCAN+rVV10."}, "relaxed_poses_above_the_lowest_in_r²SCAN+rVV10_eV": "0.00, 0.00, 0.00, 0.00, 0.00, 0.00. These are the relaxations' own energies, before any search for a lower magnetic state.", "held_by": "no bond or hydrogen bond, going by distances", "shortest_distances_Å": {"its H to the face's Cu": 2.17}, "states": {"the surface alone": {"bonded_neighbours_Å": {"Cu54": "9 Cu at 2.50 to 2.52", "Cu64": "9 Cu at 2.50 to 2.52"}, "bader_charges_e": {"Cu54": -0.03, "Cu64": -0.03}, "work_function_eV": 4.93, "d_band_centres_from_the_fermi_level_eV": {"Cu54": -2.64, "Cu64": -2.64}, "dipole_e_Å": 0.0}, "the free molecule": {"bonded_neighbours_Å": {"Si65": "N80 1.73, C74 1.87, C70 1.87, C66 1.88", "H72": "C70 1.09", "H89": "C81 1.10"}, "bader_charges_e": {"Si65": 3.02, "H72": 0.0, "H89": -0.02}, "homo_lumo_gap_eV": {"r²SCAN+rVV10": 4.64}}, "the bound molecule": {"bonded_neighbours_Å": {"Cu54": "9 Cu at 2.49 to 2.54", "Cu64": "9 Cu at 2.49 to 2.53", "Si65": "N80 1.76, C74 1.87, C70 1.87, C66 1.88", "H72": "C70 1.10", "H89": "C81 1.11"}, "bader_charges_e": {"Cu54": 0.0, "Cu64": -0.01, "Si65": 3.0, "H72": -0.01, "H89": -0.04, "sum over the atoms from the gas": -0.03}, "work_function_eV": 3.98, "dipole_e_Å": 0.47}}, "vibrations": {"method": "r²SCAN+rVV10, harmonic, with imaginary wavenumbers written as negative", "moving_atoms": "C7H19NSi", "zero_point_energy_less_the_reactants_eV": -0.04, "wavenumbers_per_cm": [3116, 3103, 3099, 3094, 3093, 3090, 3086, 3061, 3060, 3049, 3016, 3013, 3008, 2983, 2964, 2946, 2939, 2848, 2787, 1492, 1485, 1482, 1473, 1464, 1454, 1449, 1447, 1440, 1432, 1426, 1419, 1398, 1382, 1376, 1358, 1316, 1296, 1272, 1266, 1253, 1209, 1147, 1123, 1097, 1082, 1050, 919, 909, 848, 840, 840, 796, 789, 761, 754, 684, 676, 663, 653, 562, 505, 399, 374, 315, 269, 261, 245, 226, 218, 202, 192, 183, 159, 143, 122, 116, 88, 74, 65, 54, 49, 27, 18, 9]}, "positions_Å": "Cu54 1.25 8.01 12.13; Cu64 -1.27 3.63 12.13; Si65 0.33 4.77 16.11; C66 0.02 5.01 17.95; H67 -0.98 5.39 18.15; H68 0.73 5.71 18.39; H69 0.13 4.06 18.48; C70 -0.81 3.41 15.51; H71 -1.87 3.59 15.68; H72 -0.66 3.25 14.43; H73 -0.54 2.48 16.00; C74 2.09 4.18 15.85; H75 2.32 4.09 14.78; H76 2.20 3.19 16.28; H77 2.84 4.83 16.29; C78 -2.37 6.35 15.44; C79 -1.07 7.11 15.41; N80 0.13 6.28 15.23; C81 1.32 7.12 15.07; C82 1.82 7.87 16.30; H83 -2.49 5.74 16.34; H84 -3.21 7.05 15.41; H85 -2.46 5.69 14.57; H86 -1.09 7.83 14.57; H87 -0.99 7.73 16.32; H88 2.13 6.50 14.67; H89 1.09 7.87 14.29; H90 1.05 8.52 16.72; H91 2.15 7.18 17.08; H92 2.67 8.50 16.02"}, "reactions": [{"sort": "scission of one of its C–H bonds", "equation": "SiMe₃(NEt₂) → C₇H₁₈NSi* + H*, by C–H scission", "reacting_bonds": {"where_the_path's_search_began": "at a C bonded to one C, two H and one N, with the molecule's H brought to a Cu atom bonded to nine Cu, and its C to a Cu atom bonded to nine Cu", "bonds_to_break": ["C79–H86"], "pairs_that_the_search_drew_together": ["H86–Cu60", "C79–Cu59"]}, "outcome": "One saddle was found on the path.", "values": [{"quantity": "barrier, from the bound molecule to the highest saddle", "eV": {"r²SCAN+rVV10": 0.67, "optB88-vdW": 0.74, "rev-vdW-DF2": 0.66, "RPBE": 0.73}, "agreement": "The slab's 3 methods with dispersion span 0.08 eV, or 12% of r²SCAN+rVV10's value."}, {"quantity": "energy of the highest saddle, from the reactants apart", "eV": {"r²SCAN+rVV10": -0.23, "optB88-vdW": -0.13, "rev-vdW-DF2": -0.01, "RPBE": 1.49}, "agreement": "The slab's 3 methods with dispersion agree on the sign, and span 0.22 eV, or 96% of r²SCAN+rVV10's value. RPBE, without dispersion, has the opposite sign to r²SCAN+rVV10."}, {"quantity": "reaction energy with all the products on the surface, from the reactants apart", "eV": {"r²SCAN+rVV10": -0.32, "optB88-vdW": -0.21, "rev-vdW-DF2": -0.09, "RPBE": 1.38}, "agreement": "The slab's 3 methods with dispersion agree on the sign, and span 0.23 eV, or 72% of r²SCAN+rVV10's value. RPBE, without dispersion, has the opposite sign to r²SCAN+rVV10."}], "states": [{"state": "the path's start", "is": "a minimum", "energy_eV": -0.9, "lengths_Å": {"C79–H86": 1.11, "H86–Cu60": 3.36, "C79–Cu59": 3.43}, "bonded_neighbours_Å": {"Cu59": "9 Cu at 2.49 to 2.54", "Cu60": "9 Cu at 2.52 to 2.54", "C79": "H87 1.10, H86 1.11, N80 1.46, C78 1.51", "H86": "C79 1.11"}, "bader_charges_e": {"Cu59": -0.02, "Cu60": 0.03, "C79": 0.38, "H86": -0.02, "sum over the atoms from the gas": -0.03}, "work_function_eV": 3.97, "dipole_e_Å": 0.47}, {"state": "the saddle", "is": "a saddle", "energy_eV": -0.23, "lengths_Å": {"C79–H86": 1.83, "H86–Cu60": 1.83, "C79–Cu59": 3.05}, "imaginary_wavenumber_per_cm": 409, "bonded_neighbours_Å": {"Cu59": "H86 1.77, 9 Cu at 2.51 to 2.54", "Cu60": "H86 1.83, 9 Cu at 2.51 to 2.54", "C79": "H87 1.08, N80 1.33, C78 1.49", "H86": "Cu59 1.77, Cu60 1.83"}, "bader_charges_e": {"Cu59": 0.06, "Cu60": 0.05, "C79": 0.57, "H86": -0.26, "sum over the atoms from the gas": 0.12}, "work_function_eV": 2.97, "dipole_e_Å": 0.95}, {"state": "the path's end", "is": "a minimum", "energy_eV": -0.32, "lengths_Å": {"C79–H86": 2.96, "H86–Cu60": 1.71, "C79–Cu59": 3.0}, "bonded_neighbours_Å": {"Cu59": "H86 1.73, 9 Cu at 2.51 to 2.58", "Cu60": "H86 1.71, 9 Cu at 2.50 to 2.54", "C79": "H87 1.08, N80 1.31, C78 1.48", "H86": "Cu60 1.71, Cu64 1.72, Cu59 1.73"}, "bader_charges_e": {"Cu59": 0.06, "Cu60": 0.06, "C79": 0.6, "H86": -0.32, "sum over the atoms from the gas": 0.15}, "work_function_eV": 2.68, "dipole_e_Å": 1.1, "other_bonds_since_the_reactants": "Cu59–H86 and Cu64–H86 formed"}], "vibrations_at_its_top": {"method": "r²SCAN+rVV10, harmonic, with imaginary wavenumbers written as negative", "moving_atoms": "C7H19NSi", "zero_point_energy_less_the_reactants_eV": -0.2, "wavenumbers_per_cm": [3142, 3118, 3108, 3101, 3100, 3096, 3095, 3081, 3078, 3063, 3062, 3061, 3014, 3000, 2984, 2983, 2978, 2791, 1522, 1486, 1475, 1472, 1456, 1454, 1447, 1442, 1440, 1433, 1431, 1425, 1418, 1392, 1381, 1324, 1298, 1278, 1270, 1267, 1178, 1125, 1105, 1091, 1064, 983, 952, 908, 883, 856, 851, 845, 784, 768, 762, 739, 697, 689, 674, 655, 599, 494, 429, 379, 325, 304, 279, 257, 233, 229, 218, 196, 186, 168, 167, 155, 132, 114, 100, 79, 56, 45, 28, 19, -6, -423]}, "positions_Å": {"the saddle": "Cu59 7.54 1.46 12.18; Cu60 6.29 3.64 12.17; Si65 5.69 4.18 16.32; C66 3.92 4.34 15.77; H67 3.24 3.67 16.30; H68 3.81 4.15 14.70; H69 3.58 5.36 15.94; C70 5.80 3.91 18.16; H71 5.27 3.00 18.46; H72 6.83 3.83 18.50; H73 5.34 4.75 18.69; C74 6.63 5.71 15.82; H75 6.80 5.75 14.74; H76 7.58 5.83 16.33; H77 6.00 6.57 16.06; C78 8.74 3.33 15.38; C79 7.56 2.47 15.06; N80 6.35 2.67 15.59; C81 5.36 1.59 15.43; C82 5.88 0.18 15.67; H83 9.63 2.92 14.91; H84 8.63 4.36 15.03; H85 8.89 3.36 16.47; H86 7.52 2.86 13.28; H87 7.80 1.44 14.80; H88 4.54 1.80 16.11; H89 4.94 1.66 14.40; H90 6.56 -0.16 14.89; H91 6.37 0.11 16.64; H92 5.03 -0.50 15.65", "the path's end": "Cu59 7.54 1.44 12.23; Cu60 6.28 3.64 12.17; Cu64 8.80 3.65 12.17; Si65 6.65 3.08 16.41; C66 5.11 3.88 15.74; H67 4.18 3.43 16.09; H68 5.10 3.87 14.65; H69 5.10 4.93 16.04; C70 6.51 2.71 18.23; H71 5.68 2.04 18.45; H72 7.43 2.24 18.61; H73 6.35 3.63 18.79; C74 8.11 4.18 16.07; H75 8.30 4.30 15.00; H76 9.03 3.87 16.56; H77 7.84 5.17 16.45; C78 9.21 1.29 15.36; C79 7.81 0.82 15.15; N80 6.75 1.43 15.64; C81 5.44 0.78 15.46; C82 5.44 -0.73 15.63; H83 9.90 0.54 14.96; H84 9.43 2.23 14.84; H85 9.40 1.44 16.42; H86 7.54 2.94 13.10; H87 7.67 -0.16 14.73; H88 4.75 1.24 16.17; H89 5.07 1.04 14.45; H90 5.96 -1.24 14.82; H91 5.88 -1.02 16.59; H92 4.40 -1.07 15.60"}}, {"sort": "scission of its Si–NEt₂ bond", "equation": "SiMe₃(NEt₂) → SiMe₃* + NEt₂*", "reacting_bonds": {"where_the_path's_search_began": "with only the ligand brought to a Cu atom bonded to nine Cu", "bonds_to_break": ["Si65–N80"], "pairs_that_the_search_drew_together": ["N80–Cu50"]}, "outcome": "One saddle was found on the path. The product has a lower form, which a learned potential found and DFT relaxed, and the way to it wasn't calculated. The reaction energy is that form's.", "doubts": ["Some of these results are doubtful; see the notes after them."], "values": [{"quantity": "barrier, from the bound molecule to the highest saddle", "eV": {"r²SCAN+rVV10": 1.91, "optB88-vdW": 2.09, "rev-vdW-DF2": 1.99, "RPBE": 2.67}, "agreement": "The slab's 3 methods with dispersion span 0.18 eV, or 9% of r²SCAN+rVV10's value."}, {"quantity": "energy of the highest saddle, from the reactants apart", "eV": {"r²SCAN+rVV10": 1.01, "optB88-vdW": 1.22, "rev-vdW-DF2": 1.33, "RPBE": 3.43}, "agreement": "The slab's 3 methods with dispersion agree on the sign, and span 0.32 eV, or 32% of r²SCAN+rVV10's value. RPBE, without dispersion, has the same sign as r²SCAN+rVV10."}, {"quantity": "reaction energy with all the products on the surface, from the reactants apart", "eV": {"r²SCAN+rVV10": -0.63, "optB88-vdW": -0.3, "rev-vdW-DF2": -0.19, "RPBE": 1.86}, "agreement": "The slab's 3 methods with dispersion agree on the sign, and span 0.44 eV, or 70% of r²SCAN+rVV10's value. RPBE, without dispersion, has the opposite sign to r²SCAN+rVV10."}], "states": [{"state": "the saddle", "is": "a saddle", "energy_eV": 1.01, "lengths_Å": {"Si65–N80": 2.35, "N80–Cu50": 2.02}, "imaginary_wavenumber_per_cm": 138, "bonded_neighbours_Å": {"Cu50": "N80 2.02, 9 Cu at 2.53 to 2.66", "Si65": "C74 1.90, C66 1.91, C70 1.97, N80 2.35, Cu55 2.58", "N80": "C81 1.47, C79 1.47, Cu50 2.02, Si65 2.35"}, "bader_charges_e": {"Cu50": 0.22, "Si65": 2.32, "N80": -1.12, "sum over the atoms from the gas": -0.3}, "work_function_eV": 4.01, "dipole_e_Å": 0.45, "other_bonds_since_the_reactants": "Cu55–Si65 formed"}, {"state": "the settled product", "bonded_neighbours_Å": {"Cu50": "N80 2.01, 9 Cu at 2.52 to 2.61", "Si65": "C70 1.89, C74 1.90, C66 1.90, Cu59 2.49, Cu58 2.54", "N80": "C81 1.47, C79 1.47, Cu50 2.01, Cu61 2.03"}, "bader_charges_e": {"Cu50": 0.19, "Si65": 2.16, "N80": -1.08}, "work_function_eV": 3.86, "dipole_e_Å": 0.53}], "notes_on_the_results": {"doubts": ["In the saddle the molecule comes within 2.9 Å of its periodic image, so the values are those of a crowded layer."]}}], "rates": {"about": "Rates are by transition-state theory, from each named method's energies on r²SCAN+rVV10's structures, with a value for each temperature. The spread is the range of the methods' logarithms. rev-vdW-DF2 and optB88-vdW are close kin, so their agreement shows little. Gases are ideal, with their translation, rigid rotation, symmetry number and spin. Calculated vibrations are r²SCAN+rVV10's harmonic ones, of the whole molecule and of the surface's light atoms that it engages. A small imaginary one counts as real, and any under 50 cm⁻¹ is raised to that. Estimated vibrations come from a rule of ours, which turns a gas's rigid motions into soft vibrations and is fitted to calculated ones, so their prefactors are only typical ones. On 919 calculated states, most of them outside that fit, it misses the free energy's thermal part by 12% on average (about 13-fold in a rate at 280 °C), and by far more with bulky ligands, so it's shifted to match a like calculated state where there is one. Every site is taken to cover 0.2 nm², to match the calculated one, to ignore its neighbours and to trap each molecule that strikes it while it's empty. Desorption follows from that by detailed balance. “At once” marks a constant over kT/h, about 10¹³ s⁻¹, where this theory fails and no spread is given. A reaction's rate is how fast an unreacted site is converted for good, if that were its only reaction. A product can fall back until its by-product leaves, or until a further step uses it up, which is assumed to take a second. Only the time that a site spends unreacted is counted, so a rate can exceed that step's. An H atom that splits off an arriving molecule on a metal is assumed not to return. The rate includes the wait for a molecule, so it can't exceed the collisions, and methods that all reach that limit may still differ on the barrier. Tunnelling, other conformers and a weakly bound molecule's free gliding are left out, so the spread isn't the whole error. These are single steps on an ideal face, and not rates of growth.", "celsius": [150, 250, 350, 450], "gas_pressure_Pa": 10, "log10_collisions_with_a_site_per_second": [4.3, 4.3, 4.2, 4.2], "the_whole_molecule": {"vibrations": "calculated", "entropy_of_adsorption_J_per_mol_K_at_250_C_and_1_bar": -182, "desorption": {"log10_prefactor_per_second_at_250_C": 17.6, "arrhenius_activation_energy_eV_at_250_C": {"r²SCAN+rVV10": 0.85, "rev-vdW-DF2": 0.62, "optB88-vdW": 0.81}, "log10_rate_constant_per_second": {"r²SCAN+rVV10": [7.4, 9.4, 10.7, 11.6], "rev-vdW-DF2": [10.2, 11.6, 12.6, "at once"], "optB88-vdW": [7.8, 9.7, 11.0, 11.8], "spread": [2.8, 2.2, 1.9, null]}}, "log10_share_of_sites_taken_if_it_did_not_react": {"r²SCAN+rVV10": [-3.1, -5.1, -6.4, -7.4], "rev-vdW-DF2": [-5.9, -7.3, -8.3, -9.0], "optB88-vdW": [-3.5, -5.4, -6.7, -7.6], "spread": [2.8, 2.2, 1.9, 1.6]}}, "reactions": [{"equation": "SiMe₃(NEt₂) → C₇H₁₈NSi* + H*, by C–H scission", "note": "By r²SCAN+rVV10 at 150 °C its H could return within a second, so its rate holds only if that H is carried off.", "vibrations": "calculated", "over_its_transition_state_from_the_bound_molecule": {"log10_prefactor_per_second_at_250_C": 12.7, "arrhenius_activation_energy_eV_at_250_C": {"r²SCAN+rVV10": 0.54, "rev-vdW-DF2": 0.53, "optB88-vdW": 0.61}, "log10_rate_constant_per_second": {"r²SCAN+rVV10": [6.3, 7.5, 8.4, 9.0], "rev-vdW-DF2": [6.4, 7.6, 8.4, 9.1], "optB88-vdW": [5.5, 6.9, 7.8, 8.5], "spread": [0.9, 0.7, 0.6, 0.6]}}, "log10_reverse_rate_constant_per_second": {"r²SCAN+rVV10": [12.3, 12.4, 12.5, 12.6], "rev-vdW-DF2": [12.4, 12.5, 12.6, 12.7], "optB88-vdW": [12.4, 12.5, 12.6, 12.7], "spread": [0.1, 0.1, 0.1, 0.1]}, "log10_chance_that_a_colliding_molecule_reacts_before_it_leaves": {"r²SCAN+rVV10": [-1.2, -2.0, -2.4, -2.7], "rev-vdW-DF2": [-3.9, -4.1, -4.2, -4.3], "optB88-vdW": [-2.5, -3.0, -3.3, -3.4], "spread": [2.7, 2.1, 1.8, 1.6]}, "log10_rate_per_site_per_second_if_it_were_the_only_reaction": {"r²SCAN+rVV10": [3.1, 2.3, 1.8, 1.5], "rev-vdW-DF2": [0.4, 0.2, 0.0, -0.1], "optB88-vdW": [1.9, 1.3, 1.0, 0.8], "spread": [2.7, 2.1, 1.8, 1.6]}}, {"equation": "SiMe₃(NEt₂) → SiMe₃* + NEt₂*", "note": "By r²SCAN+rVV10 at 450 °C its product mostly falls back, so its rate rests on the assumed further step, and would be higher if that is quicker, as when its parts move apart on the metal or one of them desorbs.", "vibrations": "calculated and estimated", "over_its_transition_state_from_the_bound_molecule": {"log10_prefactor_per_second_at_250_C": 12.7, "log10_rate_constant_per_second": {"r²SCAN+rVV10": [-9.1, -5.0, -2.1, 0.0], "rev-vdW-DF2": [-10.1, -5.7, -2.8, -0.6], "optB88-vdW": [-11.3, -6.7, -3.6, -1.3], "spread": [2.2, 1.7, 1.5, 1.3]}}, "log10_rate_per_site_per_second_if_it_were_the_only_reaction": {"r²SCAN+rVV10": [-12.2, -10.1, -8.8, -9.2], "rev-vdW-DF2": [-16.0, -13.1, -12.1, -12.3], "optB88-vdW": [-14.8, -12.1, -11.2, -11.5], "spread": [3.8, 3.0, 3.3, 3.1]}}]}, "run_times": ["placing of the adsorbate's starts, by geometry alone: 5 s on 4 vCPUs (Intel Xeon).", "relaxations with a learned potential, and not DFT, 2 runs (92 atoms): 2 to 57 s each on one shared H100.", "anneals by molecular dynamics, and relaxations with a learned potential, and not DFT, 3 runs (92 atoms): 19 to 46 s each on one shared H100.", "search for poses with the learned potential PET-MAD-S 1.6.0 and D3 (92 atoms): 2,440 s on 16 vCPUs (AMD EPYC).", "r²SCAN+rVV10 relaxation, with the learned potential PET-MAD choosing the steps, 9 runs (64 to 92 atoms): 88 to 679 s each on 16 vCPUs (AMD EPYC).", "r²SCAN+rVV10 single point, with a search for lower electronic states, 10 runs (64 to 92 atoms): 512 to 1,422 s each on 16 vCPUs (AMD EPYC, Intel Xeon).", "r²SCAN+rVV10 relaxation of a molecule in the DFT code, with the learned potential PET-MAD choosing the steps (28 atoms): 52 s on 8 vCPUs (AMD EPYC).", "r²SCAN+rVV10 single point of a molecule in the DFT code, with a search for lower electronic states (28 atoms): 53 s on 8 vCPUs (AMD EPYC).", "search for the step's paths with the learned potential PET-MAD and D3(BJ), 2 runs (92 atoms): 3,312 to 3,791 s each on 16 vCPUs (AMD EPYC, Intel Xeon).", "r²SCAN+rVV10 search for saddles and their ends in the DFT code, with the learned potential PET-MAD choosing the steps, 2 runs (92 atoms): 5,163 to 6,185 s each on 16 vCPUs (AMD EPYC, Intel Xeon).", "rev-vdW-DF2 single point of a molecule in the DFT code, with a search for lower electronic states (28 atoms): 42 s on 8 vCPUs (AMD EPYC).", "optB88-vdW single point of a molecule in the DFT code, with a search for lower electronic states (28 atoms): 127 s on 8 vCPUs (Intel Xeon).", "RPBE single point of a molecule in the DFT code, with a search for lower electronic states (28 atoms): 81 s on 8 vCPUs (Intel Xeon).", "rev-vdW-DF2 single point, with a search for lower electronic states, 3 runs (64 to 92 atoms): 217 to 594 s each on 16 vCPUs (AMD EPYC, Intel Xeon).", "optB88-vdW single point, with a search for lower electronic states, 3 runs (64 to 92 atoms): 224 to 1,017 s each on 16 vCPUs (AMD EPYC, Intel Xeon).", "RPBE single point, with a search for lower electronic states, 3 runs (64 to 92 atoms): 202 to 424 s each on 16 vCPUs (AMD EPYC).", "rev-vdW-DF2 single points on 3 structures in the DFT code, with a search for lower electronic states, 2 runs (92 atoms): 1,082 to 1,633 s each on 16 vCPUs (AMD EPYC).", "optB88-vdW single points on 3 structures in the DFT code, with a search for lower electronic states, 2 runs (92 atoms): 1,472 to 1,931 s each on 16 vCPUs (AMD EPYC, Intel Xeon).", "RPBE single points on 3 structures in the DFT code, with a search for lower electronic states, 2 runs (92 atoms): 850 to 1,283 s each on 16 vCPUs (AMD EPYC).", "r²SCAN+rVV10 force constants by finite differences in the DFT code, 6 runs (92 atoms): 3,700 to 8,426 s each on 16 vCPUs (AMD EPYC, Intel Xeon).", "r²SCAN+rVV10 force constants by finite differences in the DFT code (28 atoms): 2,334 s on 8 vCPUs (AMD EPYC)."]}